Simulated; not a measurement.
{"formula": "Cu2Co3Mn3O16", "space_group": "Cm", "property": "Bader charges", "method": {"name": "r²SCAN+U (U = 3 eV on Cu, 2.3 eV on Co and 1.7 eV on Mn), with Bader's analysis of the density", "program": "our DFT code", "known_error": "In our tests on over 100 crystals, our DFT code's and VASP's mean charges of an element differed by 0.01 e in the median, and by about 0.3 e at most, in perchlorates, where our DFT code's match a calculation with all the electrons."}, "notes": ["Sites are numbered by element in the order of the structure's list, and are given only where an element's atoms differ by 0.05 e or more.", "A Bader charge is not an oxidation state: in a salt it's usually smaller, and in an alloy it also counts how the atoms share the space.", "Our own script averages the atoms' charges, and gives any maximum of the density on a bond between two like atoms of a non-metal or metalloid to those atoms.", "The remaining notes are on the crystal's structure and ground state.", "In our tests on ten oxides and oxychlorides of divalent Cu, the gap in r²SCAN with a U missed measured ones by 0.4 eV on average, and was from 1.0 too narrow to 0.4 too wide.", "r²SCAN+U can choose the wrong magnetic order, or give one to a crystal that really has none.", "Where Cu is beyond divalent, the gap and the moments can be false: r²SCAN with a U gave both to LaCuO₃, whose films are paramagnetic metals (Wang et al., arXiv:2504.07369, 2025)."], "values": {"mean_charges_e": {"Cu": 1.42, "Co": 1.67, "Mn": 2.01, "O": -0.87}, "charges_of_unlike_sites_e": {"Cu1": 1.46, "Cu2": 1.38, "O1": -0.89, "O2": -0.79, "O3": -0.77, "O4": -0.95, "O5": -0.68, "O6": -0.95, "O7": -0.89, "O8": -1.0, "O9": -0.91, "O10": -0.9, "O11": -0.83, "O12": -0.83}, "mean_basin_volumes_Å3": {"Cu": 7.9, "Co": 6.6, "Mn": 6.6, "O": 11.7}}, "structure": {"cell": {"a": 9.749, "b": 5.607, "c": 8.873, "beta": 93.09}, "sites": [["Cu", "2a", 0, 0, 0], ["Cu", "2a", 0.3304, 0, 0.5026], ["Co", "2a", 0.4914, 0, 0.7796], ["Co", "4b", 0.0982, 0.2469, 0.2716], ["Mn", "2a", 0.8489, 0, 0.2737], ["Mn", "4b", 0.2398, 0.249, 0.7762], ["O", "2a", 0.0198, 0, 0.3813], ["O", "2a", 0.1552, 0, 0.1517], ["O", "2a", 0.1674, 0, 0.6549], ["O", "2a", 0.3279, 0, 0.886], ["O", "2a", 0.5216, 0, 0.3718], ["O", "2a", 0.6517, 0, 0.6673], ["O", "2a", 0.6769, 0, 0.1646], ["O", "2a", 0.8274, 0, 0.8799], ["O", "4b", 0.0786, 0.2593, 0.8809], ["O", "4b", 0.2599, 0.2535, 0.3808], ["O", "4b", 0.3954, 0.2166, 0.6502], ["O", "4b", 0.4354, 0.2731, 0.1532]], "relaxed_in": "r²SCAN+U (U = 3 eV on Cu, 2.3 eV on Co and 1.7 eV on Mn)", "starting_structure": "a calculated one from the Materials Project"}, "ground_state": {"method": "r²SCAN+U", "program": "our DFT code", "energy_above_hull_meV_per_atom": 207, "magnetic_order": "antiferromagnetic"}, "notes_on_the_results": {"notes": ["The remaining notes are on the crystal's structure and ground state.", "One compound that might be among its lowest competing phases, Cu₂Co₃MnO₈ (structure by analogy, space group P4_332, with 56 atoms in its primitive cell), went uncalculated, so the energy above the hull may be too low."]}, "run_times": {"this_property": ["Our DFT code, r²SCAN+U single point with Bader charges (48 atoms, 96 k-points, spin-polarised): 7.8 min on 16 vCPUs (AMD EPYC)."]}}